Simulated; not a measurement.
{"title": "Ir dissolved in Ni₂Si", "series": ["Guests in Ni₂Si, between the sites", "Guests in Ni₂Si, on the Ni site", "Guests in Ni₂Si, on the Si site", "Ir in silicides, between the sites", "Ir in silicides, on a metal's site", "Ir in silicides, on a non-metal's site"], "method": "Plane-wave PAW DFT in our DFT code, in a neutral periodic cell of the ideal crystal, of fixed size, at 0 K, with no zero-point energy or spin–orbit coupling. The learned potential PET-OMat-S 1.0 proposed starting structures, and gives none of the values. r²SCAN relaxed them with quicker settings: a 2×2×2 k-mesh, a smearing of 0.2 eV, coarser grids, larger cores for a host's late metals, and plane waves that fade out around 390 eV. r²SCAN's energies are single points at those structures, on a 7×7×6 mesh (interpolated from a coarser one) with that cutoff at 570 eV and a search for lower electronic and magnetic states, and are extrapolated from a smearing of 0.1 eV to none. PBEsol, RPBE and optB86b-vdW gave single points on the coarse mesh, with spin only where r²SCAN has moments and with those structures stretched to each one's own lattice, and take r²SCAN's correction for the mesh.", "definitions": "A solution energy is that of putting one guest atom in the crystal, and is positive where that costs energy. The guest comes from face-centred cubic Ir. A removed host atom goes to a reservoir at either of two limits. Each is where the host meets that pure element (face-centred cubic Ni; diamond-cubic Si) or, if that comes first, where the other element's vacancies cost nothing. Each method has its own limits, which are named as in r²SCAN. These are outer bounds, which ignore antisites, the host's other compounds and any that the guest would form. A relaxation volume is by how much the defect would swell the crystal at a fixed shape (which the bulk modulus also assumes), from the cell's pressure. The strain energy is roughly what that swelling would take off the solution energy, and hasn't been taken off. A route's highest saddle includes the making of any vacancy, and so is its activation energy in equilibrium, along its easiest direction. Routes and sites that aren't listed aren't compared, and may be lower.", "known_errors": "These solution energies haven't been checked against measurements. Interstitials' barriers in compounds haven't been checked against measurements. In compounds, activation energies were on average 51% off the measured ones, and 9 of 10 were too high. That misses our mark for the values. In tests, a final mesh 1.6 times as dense moved 9 solution energies by 0.03 eV on average (0.9% of their size, and 0.06 eV at most). Cells of twice the size moved 15 solution energies by 0.05 eV on average (1.4% of their size, and 0.19 eV at most). VASP in our DFT code's place moved 9 solution energies by 0.01 eV on average (0.3% of their size, and 0.03 eV at most).", "doubts": ["Some of these results are doubtful; see the notes after them."], "host": {"name": "Ni₂Si", "structure": "Co₂Si type", "space_group": "Pnma (62)", "r²SCAN lattice constants, Å": [4.93, 3.698, 7.01], "r²SCAN bulk modulus, GPa": 219, "supercell": "96 sites, at least 10.19 Å from their images", "formation energy, eV per atom": {"r²SCAN": -0.53, "PBEsol": -0.62, "RPBE": -0.51, "optB86b-vdW": -0.54}, "r²SCAN mean Bader charges, e": {"Ni": -0.28, "Si": 0.56}, "r²SCAN chemical potentials, in eV from the pure elements'": {"Ni-rich": {"Ni": 0.0, "Si": -1.58}, "Si-rich": {"Ni": -0.79, "Si": 0.0}}}, "sites": {"on the Ni site": {"solution energy, eV": {"against pure Ni": {"r²SCAN": 0.01, "PBEsol": 0.16, "RPBE": 0.0, "optB86b-vdW": 0.08}, "Ni-rich": {"r²SCAN": 0.01, "PBEsol": 0.16, "RPBE": 0.0, "optB86b-vdW": 0.08}, "Si-rich": {"r²SCAN": -0.78, "PBEsol": -0.77, "RPBE": -0.77, "optB86b-vdW": -0.72}}, "agreement": "r²SCAN, PBEsol, RPBE and optB86b-vdW put its value against pure Ni from 0.00 to 0.16 eV.", "in r²SCAN": {"guest's nearest atoms' distances, Å": {"Si": [2.38, 2.38, 2.42, 2.6, 2.6], "Ni": [2.61, 2.61, 2.61, 2.61, 2.64, 2.67, 2.73, 2.73]}, "guest's Bader charge, e": -1.27, "guest's Bader volume, Å³": 17.3, "guest's moment, μB": 0.0, "relaxation volume, Å³": 5.1, "those distances in the perfect crystal, Å": {"Si": [2.32, 2.32, 2.39, 2.55, 2.55], "Ni": [2.54, 2.54, 2.54, 2.54, 2.56, 2.61, 2.69, 2.69]}, "guest's distance from the site, Å": 0.06, "largest move of a host atom, Å": 0.11, "strain energy of the fixed cell, eV": 0.02, "atoms around the guest (x y z from it, Å)": "Si -1.35 1.88 -0.59; Si -1.34 -1.88 -0.59; Si 0.93 0.00 -2.23; Si 1.25 1.86 1.32; Si 1.25 -1.86 1.32; Ni -2.51 0.00 0.72; Ni 1.52 1.88 -0.98; Ni 1.52 -1.88 -0.98; Ni 2.52 0.00 0.67; Ni 0.68 0.00 2.55; Ni -1.94 0.00 -1.83; Ni -1.05 1.85 1.70; Ni -1.05 -1.85 1.70; Si -1.61 0.00 2.94; Ni -0.42 1.83 -2.81; Ni -0.42 -1.83 -2.81", "each Wyckoff site's energy over the lowest, with the quicker settings, eV": [["4c", 0.0], ["4c", 0.03]]}}, "on the Si site": {"solution energy, eV": {"against pure Si": {"r²SCAN": 2.67, "PBEsol": 2.88, "RPBE": 2.4, "optB86b-vdW": 2.52}, "Ni-rich": {"r²SCAN": 1.09, "PBEsol": 1.0, "RPBE": 0.86, "optB86b-vdW": 0.91}, "Si-rich": {"r²SCAN": 2.67, "PBEsol": 2.88, "RPBE": 2.4, "optB86b-vdW": 2.52}}, "agreement": "r²SCAN, PBEsol, RPBE and optB86b-vdW put its value against pure Si from 2.40 to 2.88 eV, a spread of 18% of r²SCAN's value.", "in r²SCAN": {"guest's nearest atoms' distances, Å": {"Ni": [2.43, 2.46, 2.46, 2.46, 2.46, 2.5, 2.51, 2.57, 2.63, 2.63], "Si": [2.57, 3.1, 3.1]}, "guest's Bader charge, e": -0.63, "guest's Bader volume, Å³": 16.0, "guest's moment, μB": 0.0, "relaxation volume, Å³": 6.5, "those distances in the perfect crystal, Å": {"Ni": [2.29, 2.29, 2.29, 2.3, 2.32, 2.32, 2.39, 2.55, 2.55, 2.68]}, "guest's distance from the site, Å": 0.2, "largest move of a host atom, Å": 0.37, "strain energy of the fixed cell, eV": 0.03, "atoms around the guest (x y z from it, Å)": "Ni 0.19 0.00 -2.42; Ni -1.14 2.10 -0.56; Ni -1.14 -2.11 -0.56; Ni 0.82 -1.91 1.31; Ni 0.82 1.91 1.31; Ni -0.64 0.00 2.42; Ni 2.48 0.00 0.43; Ni -2.52 0.00 0.50; Si -1.95 0.00 -1.68; Ni 1.38 1.89 -1.20; Ni 1.38 -1.89 -1.20; Si -1.84 1.86 1.65; Si -1.85 -1.86 1.66; Si 2.56 0.00 -1.86; Ni 1.84 0.00 2.90"}}, "added, as an interstitial": {"solution energy, eV": {"r²SCAN": 3.01, "PBEsol": 3.16, "RPBE": 2.64, "optB86b-vdW": 2.89}, "agreement": "r²SCAN, PBEsol, RPBE and optB86b-vdW put it from 2.64 to 3.16 eV, a spread of 17% of r²SCAN's value.", "in r²SCAN": {"form": "The guest is on a site of Ni, 0.14 Å from its centre. Empty or shared site: Ni (2.4 Å from the guest). An atom of Ni (2.8 Å from the guest) lies off the sites, 2.04 Å from an atom of Si. An atom of Ni (2.8 Å from the guest) lies off the sites, 2.04 Å from an atom of Si.", "guest's nearest atoms' distances, Å": {"Si": [2.36, 2.39, 2.39, 2.41, 2.65], "Ni": [2.65, 2.65, 2.66, 2.69, 2.69, 2.81, 2.82, 2.82, 2.82]}, "guest's Bader charge, e": -1.54, "guest's Bader volume, Å³": 18.2, "guest's moment, μB": 0.0, "relaxation volume, Å³": 22.4, "atoms around the guest (x y z from it, Å)": "Si -2.30 0.00 0.55; Si 0.77 -1.99 -1.08; Si 0.77 1.99 -1.08; Si 0.19 0.00 2.40; Si 2.61 0.00 0.45; Ni 1.44 1.89 1.17; Ni 1.44 -1.89 1.17; Ni 1.86 0.00 -1.90; Ni -1.75 -1.95 -0.64; Ni -1.75 1.95 -0.64; Ni -0.56 1.05 -2.55; Ni -0.56 -1.06 -2.55; Ni -1.03 1.89 1.82; Ni -1.03 -1.89 1.82; Ni -2.99 0.00 -1.72", "strain energy of the fixed cell, eV": 0.34}}}, "compared": {"Ni-rich": {"lowest of these sites": {"r²SCAN": "Ni site", "PBEsol": "Ni site", "RPBE": "Ni site", "optB86b-vdW": "Ni site"}, "each route's highest saddle over the guest on its lowest site, eV": {"as an interstitial": {"r²SCAN": 4.89, "PBEsol": 4.89, "RPBE": 4.25, "optB86b-vdW": 4.51}, "by Ni vacancies": {"r²SCAN": 2.42, "PBEsol": 2.57, "RPBE": 2.26, "optB86b-vdW": 2.38}}, "lowest of these routes": {"r²SCAN": "by Ni vacancies", "PBEsol": "by Ni vacancies", "RPBE": "by Ni vacancies", "optB86b-vdW": "by Ni vacancies"}}, "Si-rich": {"lowest of these sites": {"r²SCAN": "Ni site", "PBEsol": "Ni site", "RPBE": "Ni site", "optB86b-vdW": "Ni site"}, "each route's highest saddle over the guest on its lowest site, eV": {"as an interstitial": {"r²SCAN": 5.68, "PBEsol": 5.83, "RPBE": 5.02, "optB86b-vdW": 5.31}, "by Ni vacancies": {"r²SCAN": 1.63, "PBEsol": 1.63, "RPBE": 1.48, "optB86b-vdW": 1.58}}, "lowest of these routes": {"r²SCAN": "by Ni vacancies", "PBEsol": "by Ni vacancies", "RPBE": "by Ni vacancies", "optB86b-vdW": "by Ni vacancies"}}}, "notes_on_the_results": {"doubts": ["With the lowest interstitial the whole cell distorts (its far half by 0.10 Å), so that energy may depend much on the cell's size.", "The route as an interstitial has doubts, which its own record lists."]}, "run_times": ["r²SCAN relaxation of the perfect supercell, in our DFT code (96 atoms): 31 s on 16 vCPUs (AMD EPYC).", "r²SCAN single points at the full cutoff, on the fine mesh with a search for lower electronic states, and on the coarse mesh, in our DFT code, 8 runs (96 to 97 atoms): 31 to 48 s each on one H100.", "single points in PBEsol, RPBE, optB86b-vdW, in our DFT code, 4 runs (96 to 97 atoms): 9 to 27 s each on one H100.", "relaxations of a reference crystal or molecule in each functional, in our DFT code, 8 runs (1 to 12 atoms): 8 to 124 s each on 8 vCPUs (AMD EPYC, AMD EPYC 9755, Intel Xeon 6975P-C).", "a search for single sites' forms with the learned potential PET-OMat-S 1.0, which only proposes structures, 2 runs (96 atoms): 72 to 93 s each on 4 vCPUs (AMD EPYC).", "r²SCAN relaxations of one site, in our DFT code, 2 runs (96 atoms): 93 to 164 s each on 8 vCPUs (AMD EPYC 9755).", "a search for forms and paths with the learned potential PET-OMat-S 1.0, which only proposes structures (97 atoms): 2,083 s on 8 vCPUs (Intel Xeon).", "a stretch of the search for the lowest path, which is many r²SCAN relaxations and elastic bands, in our DFT code (97 atoms): 562 s on one H100."]}